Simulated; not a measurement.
{"formula": "K2LiMnCl6", "space_group": "P-3m1", "property": "Bader charges", "method": {"name": "r²SCAN+U+rVV10 (U = 1.7 eV on Mn), with Bader's analysis of the density", "program": "our DFT code", "known_error": "In our tests on over 100 crystals, our DFT code's and VASP's mean charges of an element differed by 0.01 e in the median, and by about 0.3 e at most, in perchlorates, where our DFT code's match a calculation with all the electrons."}, "notes": ["A Bader charge is not an oxidation state: in a salt it's usually smaller, and in an alloy it also counts how the atoms share the space.", "Our own script averages the atoms' charges, and gives any maximum of the density on a bond between two like atoms of a non-metal or metalloid to those atoms.", "Electrons between the atoms, as in an electride, count as an atom's unless the density has a maximum there.", "The remaining notes are on the crystal's structure and ground state.", "r²SCAN+U+rVV10 can choose the wrong magnetic order, or give one to a crystal that really has none."], "caution": "The crystal's structure or ground state is in some doubt; see the notes after the results.", "structure": {"cell": {"a": 6.769, "c": 5.953}, "sites": [["K", "2d", "1/3", "2/3", 0.2749], ["Li", "1a", 0, 0, 0], ["Mn", "1b", 0, 0, 0.5], ["Cl", "6i", 0.1654, 0.8346, 0.7369]], "relaxed_in": "r²SCAN+U+rVV10 (U = 1.7 eV on Mn)", "starting_structure": "a calculated one, made by putting other elements into a structure from the Materials Project or the Crystallography Open Database and relaxing it with the learned potential PET-OMat"}, "values": {"mean_charges_e": {"K": 0.89, "Li": 0.9, "Mn": 1.56, "Cl": -0.71}, "mean_basin_volumes_Å3": {"K": 21.9, "Li": 3.4, "Mn": 9.3, "Cl": 29.9}}, "ground_state": {"method": "r²SCAN+U+rVV10", "program": "our DFT code", "energy_above_hull_meV_per_atom": 27, "magnetic_order": "ferromagnetic", "kind_of_order_is_decided_in_this_method": false}, "notes_on_the_results": {"notes": ["The remaining notes are on the crystal's structure and ground state.", "The magnetic order is undecided, since the lowest states are too close to rank with confidence.", "The Mn ions lie on a symmetry axis and, by a rough count from the net moment, may have their d level partly filled. Uniform strains that split it led to no clearly lower state, but no run started from a Jahn–Teller distortion that alternates from ion to ion. So r²SCAN+U+rVV10 could have missed a gap that needs such a distortion, or an order of the orbitals or charges.", "The crystal comes out as a metal with its U, which suits insulators: a U favours moments, and an order of charges or orbitals that would open a gap can be missed."]}, "run_times": {"this_property": ["Our DFT code, r²SCAN+U+rVV10 single point with Bader charges (10 atoms, 486 k-points, spin-polarised): 31 s on 16 vCPUs (Intel Xeon)."]}}